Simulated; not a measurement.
{"formula": "TiCoCuZn", "space_group": "F-43m", "property": "altermagnetism and spin splitting", "method": {"name": "r²SCAN", "program": "dft", "known_error": "Its classing of a given order agreed with a second analysis for all 137 antiferromagnets in our tests, so it is as sure as the calculated order and structure."}, "notes": ["The remaining notes are on the crystal's structure and ground state.", "r²SCAN puts the magnetic metals Cr, Fe and Co too low in energy beside many of their compounds, so one that has been made can seem unstable, most of all where that element is among its competing phases.", "r²SCAN can give a metal moments that are too large, or that the real one lacks, and can choose the wrong order."], "structure": {"cell": {"a": 5.904}, "sites": [["Ti", "4a", 0, 0, 0], ["Co", "4c", 0.25, 0.25, 0.25], ["Cu", "4d", 0.75, 0.75, 0.75], ["Zn", "4b", 0.5, 0.5, 0.5]], "relaxed_in": "r²SCAN", "starting_structure": "a calculated one from the Open Quantum Materials Database"}, "values": {"is_altermagnet": false, "largest_spin_moment_within_a_sphere_μB": 1.59}, "ground_state": {"method": "r²SCAN", "program": "dft", "energy_above_hull_meV_per_atom": 49, "magnetic_order": "antiferromagnetic"}, "notes_on_the_results": {"notes": ["In the calculated order, spins are opposed in 2/3 of the Co–Co pairs at 4.18 Å and in none at 5.90 Å. The real crystal's pattern can be another.", "It isn't an altermagnet, since a translation takes one spin's atoms to the other's, which makes the two spins' bands the same at every k-point. None of the orders that were searched is one."]}}